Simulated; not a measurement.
{"formula": "LaCuSn3", "space_group": "Cmmm", "property": "electric field gradients and quadrupole couplings", "method": {"name": "r²SCAN", "program": "dft", "known_error": "In our tests on 74 crystals, 83 quadrupole couplings of various elements lay typically 10% from the measured ones, and within 25% four times in five, though small ones can be far off."}, "notes": ["The gradients are for atoms at rest. Vzz is the tensor's principal value of largest size. A coupling is the size of eQVzz/h, for the isotope's tabulated quadrupole moment Q (Stone, IAEA, INDC(NDS)-0833, 2021). A site's number counts its element's sites in the structure's order.", "Spin–orbit coupling is left out, which can move the gradients at and beside Sn. In our tests it moved some heavy elements' by next to nothing, and Bi's in Bi₂Se₃ by over half.", "The remaining notes are on the crystal's structure and ground state.", "r²SCAN puts grey tin, the reference for Sn, about 0.1 eV per atom too far below white tin, the metal (against the real difference in Mehl et al., arXiv:2010.07168). So a metal's formation energy can be about 0.1 eV too high for each Sn atom, as our fit to measured intermetallics also finds, with a wide scatter. That changes its energy above the hull only where elemental Sn is a competing phase."], "caution": "Some of these results are doubtful; see the notes after them.", "values": {"sites": {"La": {"Vzz_1e21_V_per_m2": 1.83, "asymmetry": 0.4, "isotope": "139La", "quadrupole_coupling_size_MHz": 9.13, "highest_NQR_line_MHz": 1.92}, "Cu": {"Vzz_1e21_V_per_m2": 0.7, "asymmetry": 0.67, "Vzz_axis": "along a", "isotope": "63Cu", "quadrupole_coupling_size_MHz": 3.71, "highest_NQR_line_MHz": 1.99}, "Sn1": {"Vzz_1e21_V_per_m2": -9.12, "asymmetry": 0.76}, "Sn2": {"Vzz_1e21_V_per_m2": -9.04, "asymmetry": 0.92}, "Sn3": {"Vzz_1e21_V_per_m2": 13.5, "asymmetry": 0.47}}}, "structure": {"cell": {"a": 4.622, "b": 23.797, "c": 4.614}, "sites": [["La", "4i", 0, 0.1675, 0], ["Cu", "4j", 0, 0.3891, 0.5], ["Sn", "4i", 0, 0.4406, 0], ["Sn", "4j", 0, 0.0596, 0.5], ["Sn", "4j", 0, 0.2839, 0.5]], "relaxed_in": "r²SCAN", "starting_structure": "a calculated one from the Alexandria database"}, "ground_state": {"method": "r²SCAN", "program": "dft", "energy_above_hull_meV_per_atom": 14, "magnetic_order": "none"}, "notes_on_the_results": {"notes": ["At Cu, a coarser mesh of k-points changes the gradient by 8%.", "By Löwdin's projections, Cu's d orbitals hold 9.74 electrons, and dxy + dx²−y² − (dxz + dyz)/2 − dz² is +0.01, with z along the axis of Vzz. These counts move charge from anions to cations, so they compare only between sites with like neighbours, and to about 0.03 electron. A positive imbalance makes Vzz more positive, but uneven p orbitals, which aren't counted, often outweigh it.", "At La, Sn1, Sn2 and Sn3, a coarser mesh of k-points may change the gradient by up to a quarter, or by 0.04 × 10²¹ V/m² where it is small.", "Where the asymmetry is near 1, Vzz's sign and axis say little."]}, "run_times": {"this_property": ["r²SCAN single point with electric field gradients, 2 runs (10 atoms): 15 s (720 k-points) and 34 s (1,620 k-points) on 16 vCPUs (AMD EPYC).", "r²SCAN single point (10 atoms, 432 k-points): 19 s on 16 vCPUs (AMD EPYC).", "Together these used 18 vCPU-minutes."]}}